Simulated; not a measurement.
{"formula": "BaRh2Sn", "space_group": "P6_3/mmc", "property": "Mössbauer parameters", "of": {"nucleus": "119Sn"}, "method": {"name": "r²SCAN", "program": "dft", "known_error": "In our tests its isomer shifts missed 27 measured ones by 0.12 mm/s on average, and its splittings were typically a quarter off, and too large for tin(II)."}, "notes": ["The parameters are for atoms at rest. Velocities are for the γ ray of 23.87 keV. The splitting has the sign of eQVzz, for the excited level's tabulated quadrupole moment Q of −132 mb (Stone, IAEA, INDC(NDS)-0833, 2021).", "The isomer shift is against CaSnO₃ or SnO₂, from the density at the nucleus by a straight line that is fitted to the measured shifts of 27 sites. How well it ranks similar crystals hasn't been tested.", "Spin–orbit coupling is left out, which can move the gradients at and beside Sn. In our tests it moved some heavy elements' by next to nothing, and Bi's in Bi₂Se₃ by over half."], "structure": {"cell": {"a": 4.572, "c": 11.192}, "sites": [["Ba", "2c", "1/3", "2/3", 0.25], ["Rh", "4f", "1/3", "2/3", 0.5327], ["Sn", "2a", 0, 0, 0]], "relaxed_in": "r²SCAN", "starting_structure": "a calculated one from the Alexandria database"}, "values": {"sites": {"Sn": {"isomer_shift_mm_per_s": 1.66, "quadrupole_splitting_mm_per_s": -1.62, "Vzz_1e21_V_per_m2": 19.6, "asymmetry": 0, "Vzz_axis": "along c"}}}, "ground_state": {"method": "r²SCAN", "program": "dft", "energy_above_hull_meV_per_atom": 23, "magnetic_order": "none"}, "notes_on_the_results": {"notes": ["By Löwdin's projections, Sn's valence shell holds 1.33 s and 2.76 p electrons, of which the p orbital along the axis of Vzz holds 0.88 electrons, and the two across it 0.94 each on average. These counts move charge from anions to cations, so they compare only between sites with like neighbours, and to about 0.03 electron. In our tests an imbalance of under 0.2 electron followed the gradient poorly. In a few test crystals an s electron was worth about +3.6 mm/s of shift, and a p electron −0.4."]}, "run_times": {"this_property": ["r²SCAN single point with electric field gradients (8 atoms, 2,592 k-points): 12 s on 16 vCPUs (AMD EPYC).", "r²SCAN single point with electric field gradients (8 atoms, 1,176 k-points): 25 s on 4 vCPUs (AMD EPYC).", "r²SCAN single point (8 atoms, 605 k-points): 20 s on 4 vCPUs (AMD EPYC).", "Together these used 6.2 vCPU-minutes."]}}